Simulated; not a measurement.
{"material": "amorphous Zr₀.₉Hf₀.₁O₂ on SiGe", "family": "amorphous insulators on silicon, germanium and other cubic channels", "design": {"channel": "SiGe", "host": "Zr", "guest": "Hf", "share": 0.1, "nitrogen": 0}, "what": "one periodic stack of amorphous Zr₀.₉Hf₀.₁O₂ and SiGe(001), with two interfaces", "formula": "Hf4Zr35Ge44O94Si44", "method": "A stack is periodic, with two abrupt interfaces on SiGe(001), and has no native oxide, interlayer, hydrogen or fixed charge. The insulator has just enough extra anions to take the electrons of the faces' cut bonds. The channel is an unstrained, ordered cell of eight atoms, and not a random alloy. The insulator was melted and quenched between the faces by the learned potential PET-MAD, with every mass set to 25 u, under restraints that keep the channel whole, its back bonds free of anions, the anions apart and the film unpolarised. Then r²SCAN relaxed it for up to about eight steps at one k-point, with the channel's inner planes held, and lined up the two sides by the potentials at their atoms. The insulator's edges are medians over 6 cells of the glass alone, which PET-MAD quenched and r²SCAN relaxed. They are from PBE0 with 1/ε∞ of exact exchange, in one snapshot of PET-MAD's zero-point and 300 K vibrations. The channel's edges are HSE06's at r²SCAN's lattice, with the valence edge raised as spin–orbit coupling raises r²SCAN's. The code is our DFT code, but for the channel's lattice and spin–orbit shift and the glass's ε∞, which are VASP's.", "check_against_measurements": {"summary": "This method failed its check, against internal photoemission from one group on 12 channels and photoemission from seven groups on silicon. Between channels, a change in the insulator's conduction edge over the channel's valence edge was 0.68 eV off (root mean square), where 0.5 was allowed and predicting no change gives 0.70. A change of insulator was 0.69 eV off for electrons, against 0.64, and 0.87 for holes, against 0.92. Without silica, both were about twice as far off as predicting no change. Against internal photoemission, the conduction edges of insulators other than silica lay 0.5 eV too low on silicon, on average, and 0.5 eV too high on germanium. Barriers for holes were 0.7 eV too high on average, and Al₂O₃'s and HfO₂'s on silicon 0.9 to 2.3 eV too high. Nine of the alloy channels weren't compared, SiGe among them. The channel's gap, which the barrier for electrons subtracts, is unchecked, as are the density, the permittivity and the bonds.", "properties": {}}, "caveats": ["The potential feels no long-range field, and it sets where the ions near the interface end up, and so the interface's dipole. Melting eight pairs again in r²SCAN moved their mean barriers by up to 0.7 eV, and the standard errors leave that out.", "A stack has a gap if r²SCAN gives it over 0.3 eV at its one k-point. The others are averaged in, and the mean is unsound if they are the majority.", "By our own rule, a cell is partly crystallised if its cations' strongest Bragg peak is over half a perfect crystal's. Glassy ones have 0.15 to 0.4 of it, and some lie between.", "The hybrid's gaps of these glasses can miss those of real films by about 2 eV either way. Silica's is 9.9 eV against a measured 8.9 (Afanas'ev and Stesmans, 2000)."], "this_stack": {"electron_barrier_ev": 1.93, "hole_barrier_ev": 2.766, "r2scan_gap_at_one_k_point_ev": 0.637}, "mean_of_all_stacks": {"electron_barrier_ev": 1.624, "hole_barrier_ev": 3.071, "percent_with_a_gap": 100.0}, "partly_crystallised": false, "strongest_bragg_peak_of_the_cations": 0.28, "mean_atom_of_the_channel_faces": {"bonds_to_insulator_anions": 1.938, "bonds_to_insulator_cations": 0.0, "bonds_along_the_face": 0.0, "share_with_under_four_bonds": 0.062}, "largest_force_left_ev_angstrom": 0.08, "quench_ps": 13.8, "structure_from_learned_potential": {"lattice_angstrom": [[11.106, 0.0, 0.0], [0.0, 11.106, 0.0], [0.0, 0.0, 31.68]], "sites_fractional": [["Si", 0.014, 0.0137, 0.4437], ["Ge", 0.2132, 0.2416, 0.4427], ["Si", 0.0213, 0.5319, 0.4375], ["Ge", 0.2419, 0.7415, 0.4375], ["Si", 0.5228, 0.0325, 0.437], ["Ge", 0.7437, 0.2302, 0.4287], ["Si", 0.5368, 0.5075, 0.4392], ["Ge", 0.7349, 0.7288, 0.4341], ["Si", 0.1113, 0.3788, 0.3951], ["Ge", 0.3735, 0.1365, 0.3974], ["Si", 0.1175, 0.8783, 0.3961], ["Ge", 0.3856, 0.6149, 0.3974], ["Si", 0.6259, 0.3761, 0.3905], ["Ge", 0.8875, 0.1106, 0.392], ["Si", 0.6142, 0.876, 0.3955], ["Ge", 0.8815, 0.6252, 0.3912], ["Si", 0.0012, 0.2485, 0.3503], ["Ge", 0.2479, 0.0033, 0.3531], ["Si", 0.0042, 0.7532, 0.3501], ["Ge", 0.2471, 0.4974, 0.3523], ["Si", 0.4996, 0.2509, 0.3503], ["Ge", 0.7452, 0.9951, 0.3508], ["Si", 0.4997, 0.7475, 0.3516], ["Ge", 0.7509, 0.5013, 0.3489], ["Si", 0.1223, 0.125, 0.3068], ["Ge", 0.3778, 0.375, 0.3068], ["Si", 0.1223, 0.625, 0.3068], ["Ge", 0.3778, 0.875, 0.3068], ["Si", 0.6223, 0.125, 0.3068], ["Ge", 0.8778, 0.375, 0.3068], ["Si", 0.6223, 0.625, 0.3068], ["Ge", 0.8778, 0.875, 0.3068], ["Si", 0.0027, 0.0, 0.2629], ["Ge", 0.2472, 0.25, 0.2629], ["Si", 0.0027, 0.5, 0.2629], ["Ge", 0.2472, 0.75, 0.2629], ["Si", 0.5027, 0.0, 0.2629], ["Ge", 0.7472, 0.25, 0.2629], ["Si", 0.5027, 0.5, 0.2629], ["Ge", 0.7472, 0.75, 0.2629], ["Si", 0.1223, 0.375, 0.2191], ["Ge", 0.3778, 0.125, 0.2191], ["Si", 0.1223, 0.875, 0.2191], ["Ge", 0.3778, 0.625, 0.2191], ["Si", 0.6223, 0.375, 0.2191], ["Ge", 0.8778, 0.125, 0.2191], ["Si", 0.6223, 0.875, 0.2191], ["Ge", 0.8778, 0.625, 0.2191], ["Si", 0.0027, 0.25, 0.1753], ["Ge", 0.2472, 0.0, 0.1753], ["Si", 0.0027, 0.75, 0.1753], ["Ge", 0.2472, 0.5, 0.1753], ["Si", 0.5027, 0.25, 0.1753], ["Ge", 0.7472, 0.0, 0.1753], ["Si", 0.5027, 0.75, 0.1753], ["Ge", 0.7472, 0.5, 0.1753], ["Si", 0.1223, 0.125, 0.1315], ["Ge", 0.3778, 0.375, 0.1315], ["Si", 0.1223, 0.625, 0.1315], ["Ge", 0.3778, 0.875, 0.1315], ["Si", 0.6223, 0.125, 0.1315], ["Ge", 0.8778, 0.375, 0.1315], ["Si", 0.6223, 0.625, 0.1315], ["Ge", 0.8778, 0.875, 0.1315], ["Si", 0.0031, 0.0009, 0.0878], ["Ge", 0.2489, 0.2498, 0.0838], ["Si", 0.0026, 0.5028, 0.0883], ["Ge", 0.2537, 0.7423, 0.0888], ["Si", 0.5018, 0.0023, 0.0851], ["Ge", 0.7442, 0.2528, 0.0876], ["Si", 0.5021, 0.501, 0.0856], ["Ge", 0.7446, 0.7534, 0.0841], ["Si", 0.1213, 0.3853, 0.0424], ["Ge", 0.3837, 0.128, 0.0376], ["Si", 0.1253, 0.8667, 0.0489], ["Ge", 0.3877, 0.6331, 0.0399], ["Si", 0.616, 0.3719, 0.0414], ["Ge", 0.8865, 0.1377, 0.0457], ["Si", 0.618, 0.8805, 0.0376], ["Ge", 0.8817, 0.6245, 0.0432], ["Si", 0.979, 0.2851, 0.0004], ["Ge", 0.2586, 0.9719, 0.0021], ["Si", 0.0243, 0.735, 0.0023], ["Ge", 0.2336, 0.5276, 0.996], ["Si", 0.5231, 0.2368, 0.9908], ["Ge", 0.7416, 0.0364, 0.0013], ["Si", 0.4767, 0.7776, 0.9908], ["Ge", 0.7633, 0.4843, 0.0006], ["Zr", 0.1978, 0.8542, 0.5838], ["Zr", 0.9215, 0.4889, 0.8423], ["O", 0.8131, 0.276, 0.4758], ["O", 0.3974, 0.8698, 0.8056], ["O", 0.7715, 0.1806, 0.7232], ["O", 0.3771, 0.2273, 0.5561], ["O", 0.5987, 0.2021, 0.539], ["O", 0.8528, 0.9295, 0.8599], ["O", 0.1291, 0.6264, 0.4453], ["O", 0.1609, 0.9961, 0.9587], ["O", 0.7143, 0.4659, 0.535], ["O", 0.8727, 0.3739, 0.9851], ["O", 0.6642, 0.717, 0.7792], ["O", 0.7949, 0.3688, 0.8013], ["O", 0.3818, 0.0999, 0.781], ["O", 0.5421, 0.4567, 0.5927], ["O", 0.9241, 0.1036, 0.8016], ["O", 0.8118, 0.7721, 0.4789], ["Zr", 0.635, 0.0943, 0.6902], ["O", 0.4599, 0.002, 0.4813], ["Zr", 0.3383, 0.2243, 0.7329], ["O", 0.0419, 0.9131, 0.7618], ["Hf", 0.1765, 0.0671, 0.6594], ["O", 0.3595, 0.3447, 0.8386], ["Zr", 0.194, 0.4369, 0.6781], ["O", 0.2566, 0.5014, 0.94], ["O", 0.0739, 0.9329, 0.6244], ["O", 0.2889, 0.0349, 0.713], ["O", 0.2518, 0.561, 0.8589], ["O", 0.0457, 0.8042, 0.5506], ["Hf", 0.7153, 0.1281, 0.5823], ["O", 0.5675, 0.9346, 0.6536], ["Zr", 0.7528, 0.7748, 0.8323], ["O", 0.5491, 0.6846, 0.6053], ["O", 0.616, 0.9229, 0.8435], ["Zr", 0.8854, 0.844, 0.5302], ["Zr", 0.0145, 0.93, 0.8306], ["O", 0.7766, 0.9184, 0.7718], ["O", 0.9307, 0.7519, 0.8112], ["Zr", 0.252, 0.9251, 0.7711], ["O", 0.0469, 0.5371, 0.7919], ["O", 0.5821, 0.9812, 0.5683], ["O", 0.1282, 0.651, 0.9768], ["Zr", 0.695, 0.572, 0.5866], ["O", 0.6366, 0.1479, 0.9802], ["O", 0.2345, 0.4331, 0.6153], ["O", 0.0969, 0.3673, 0.8449], ["Zr", 0.4163, 0.8842, 0.6894], ["O", 0.3553, 0.5534, 0.6692], ["O", 0.2996, 0.4134, 0.7319], ["Zr", 0.6321, 0.6194, 0.9057], ["O", 0.8927, 0.3295, 0.8753], ["O", 0.1792, 0.0223, 0.8227], ["O", 0.7513, 0.7295, 0.5605], ["O", 0.6343, 0.1225, 0.4457], ["Zr", 0.7079, 0.7966, 0.7279], ["O", 0.0129, 0.3885, 0.6581], ["Hf", 0.4378, 0.5776, 0.7263], ["O", 0.5221, 0.2203, 0.7181], ["O", 0.7102, 0.1416, 0.8804], ["Zr", 0.0587, 0.2552, 0.8959], ["O", 0.8278, 0.2671, 0.5694], ["Zr", 0.4543, 0.8898, 0.8832], ["Zr", 0.0369, 0.6992, 0.7634], ["Zr", 0.0102, 0.9555, 0.9306], ["O", 0.0695, 0.8389, 0.8868], ["O", 0.7195, 0.5386, 0.9518], ["O", 0.0423, 0.2347, 0.9586], ["Zr", 0.4423, 0.0597, 0.5405], ["O", 0.3003, 0.936, 0.6393], ["O", 0.5209, 0.7079, 0.9498], ["Zr", 0.8961, 0.0385, 0.7428], ["O", 0.6268, 0.1656, 0.6331], ["O", 0.5137, 0.7169, 0.8588], ["O", 0.6486, 0.1778, 0.7961], ["O", 0.8745, 0.6966, 0.7208], ["Zr", 0.3798, 0.5586, 0.6044], ["O", 0.5514, 0.9527, 0.9281], ["Zr", 0.2233, 0.4328, 0.8044], ["O", 0.217, 0.2961, 0.4944], ["Zr", 0.1582, 0.6623, 0.9041], ["O", 0.5457, 0.9666, 0.7338], ["O", 0.2273, 0.2425, 0.6812], ["O", 0.0178, 0.0502, 0.6906], ["O", 0.7176, 0.782, 0.8975], ["O", 0.3489, 0.5789, 0.7818], ["O", 0.1189, 0.1122, 0.4508], ["Zr", 0.9762, 0.2703, 0.6117], ["O", 0.4532, 0.2962, 0.9517], ["Hf", 0.2929, 0.1645, 0.837], ["O", 0.8194, 0.536, 0.6283], ["O", 0.5619, 0.4627, 0.7389], ["Zr", 0.8042, 0.2081, 0.835], ["O", 0.1339, 0.1836, 0.606], ["O", 0.0123, 0.0876, 0.8825], ["O", 0.7895, 0.8068, 0.641], ["Zr", 0.8687, 0.3813, 0.52], ["O", 0.4288, 0.0593, 0.857], ["O", 0.7686, 0.5906, 0.8531], ["Zr", 0.3722, 0.3917, 0.9033], ["O", 0.7864, 0.9668, 0.6949], ["O", 0.5311, 0.7283, 0.7049], ["O", 0.8037, 0.4281, 0.7154], ["Zr", 0.3538, 0.6978, 0.8294], ["Zr", 0.9038, 0.5339, 0.6846], ["O", 0.964, 0.8086, 0.9648], ["O", 0.0836, 0.5712, 0.7049], ["Zr", 0.7139, 0.9759, 0.9025], ["Zr", 0.5128, 0.3635, 0.539], ["O", 0.0147, 0.5801, 0.8863], ["O", 0.6302, 0.6141, 0.4514], ["O", 0.3617, 0.8638, 0.9789], ["O", 0.8673, 0.1273, 0.6284], ["O", 0.8285, 0.0067, 0.9533], ["Zr", 0.686, 0.3341, 0.7507], ["O", 0.2196, 0.2549, 0.7825], ["O", 0.5097, 0.4874, 0.8926], ["O", 0.8129, 0.9612, 0.5769], ["O", 0.0326, 0.3618, 0.5574], ["O", 0.959, 0.4915, 0.4805], ["Zr", 0.9004, 0.9537, 0.6418], ["Zr", 0.2213, 0.3298, 0.5574], ["O", 0.3003, 0.7961, 0.7254], ["O", 0.1788, 0.7683, 0.8002], ["O", 0.2985, 0.7826, 0.8863], ["O", 0.2869, 0.7028, 0.5899], ["O", 0.2405, 0.2299, 0.8949], ["O", 0.3479, 0.461, 0.5478], ["Zr", 0.6466, 0.8392, 0.6046], ["Zr", 0.545, 0.0281, 0.798], ["O", 0.5018, 0.4247, 0.4789], ["O", 0.9513, 0.9703, 0.4863], ["O", 0.2946, 0.9647, 0.5495]]}, "structure_after_r2scan": {"lattice_angstrom": [[11.106, 0.0, 0.0], [0.0, 11.106, 0.0], [0.0, 0.0, 31.68]], "sites_fractional": [["Si", 0.0134, 0.0144, 0.4452], ["Ge", 0.2146, 0.237, 0.4429], ["Si", 0.019, 0.525, 0.4382], ["Ge", 0.2271, 0.7189, 0.4235], ["Si", 0.5238, 0.0296, 0.4379], ["Ge", 0.7431, 0.2267, 0.4305], ["Si", 0.5433, 0.5021, 0.4408], ["Ge", 0.7343, 0.728, 0.4357], ["Si", 0.1117, 0.3733, 0.3963], ["Ge", 0.3748, 0.1344, 0.3985], ["Si", 0.1133, 0.8797, 0.3957], ["Ge", 0.3945, 0.6083, 0.3969], ["Si", 0.6294, 0.3728, 0.3917], ["Ge", 0.8872, 0.1113, 0.3932], ["Si", 0.6163, 0.8742, 0.397], ["Ge", 0.88, 0.6245, 0.393], ["Si", 0.0002, 0.2478, 0.3501], ["Ge", 0.2482, 0.003, 0.3528], ["Si", 0.0009, 0.7507, 0.3498], ["Ge", 0.244, 0.4952, 0.3523], ["Si", 0.4992, 0.2507, 0.3509], ["Ge", 0.7454, 0.9943, 0.3511], ["Si", 0.5015, 0.7487, 0.3514], ["Ge", 0.751, 0.5003, 0.3491], ["Si", 0.1223, 0.125, 0.3068], ["Ge", 0.3778, 0.375, 0.3068], ["Si", 0.1223, 0.625, 0.3068], ["Ge", 0.3778, 0.875, 0.3068], ["Si", 0.6223, 0.125, 0.3068], ["Ge", 0.8778, 0.375, 0.3068], ["Si", 0.6223, 0.625, 0.3068], ["Ge", 0.8778, 0.875, 0.3068], ["Si", 0.0027, 0.0, 0.2629], ["Ge", 0.2472, 0.25, 0.2629], ["Si", 0.0027, 0.5, 0.2629], ["Ge", 0.2472, 0.75, 0.2629], ["Si", 0.5027, 0.0, 0.2629], ["Ge", 0.7472, 0.25, 0.2629], ["Si", 0.5027, 0.5, 0.2629], ["Ge", 0.7472, 0.75, 0.2629], ["Si", 0.1223, 0.375, 0.2191], ["Ge", 0.3778, 0.125, 0.2191], ["Si", 0.1223, 0.875, 0.2191], ["Ge", 0.3778, 0.625, 0.2191], ["Si", 0.6223, 0.375, 0.2191], ["Ge", 0.8778, 0.125, 0.2191], ["Si", 0.6223, 0.875, 0.2191], ["Ge", 0.8778, 0.625, 0.2191], ["Si", 0.0027, 0.25, 0.1753], ["Ge", 0.2472, 0.0, 0.1753], ["Si", 0.0027, 0.75, 0.1753], ["Ge", 0.2472, 0.5, 0.1753], ["Si", 0.5027, 0.25, 0.1753], ["Ge", 0.7472, 0.0, 0.1753], ["Si", 0.5027, 0.75, 0.1753], ["Ge", 0.7472, 0.5, 0.1753], ["Si", 0.1223, 0.125, 0.1315], ["Ge", 0.3778, 0.375, 0.1315], ["Si", 0.1223, 0.625, 0.1315], ["Ge", 0.3778, 0.875, 0.1315], ["Si", 0.6223, 0.125, 0.1315], ["Ge", 0.8778, 0.375, 0.1315], ["Si", 0.6223, 0.625, 0.1315], ["Ge", 0.8778, 0.875, 0.1315], ["Si", 0.0025, 0.0003, 0.0889], ["Ge", 0.249, 0.2494, 0.085], ["Si", 0.0015, 0.5029, 0.089], ["Ge", 0.2539, 0.7414, 0.0897], ["Si", 0.5006, 0.002, 0.0856], ["Ge", 0.7443, 0.2526, 0.0882], ["Si", 0.5016, 0.5, 0.0864], ["Ge", 0.7443, 0.7534, 0.0852], ["Si", 0.1206, 0.3831, 0.0439], ["Ge", 0.3793, 0.126, 0.0384], ["Si", 0.1237, 0.8654, 0.0507], ["Ge", 0.3862, 0.6305, 0.0409], ["Si", 0.6152, 0.3713, 0.0423], ["Ge", 0.8858, 0.1346, 0.0464], ["Si", 0.6175, 0.8787, 0.0387], ["Ge", 0.8785, 0.6234, 0.0443], ["Si", 0.9779, 0.2834, 0.0029], ["Ge", 0.256, 0.9677, 0.0044], ["Si", 0.0224, 0.7341, 0.0054], ["Ge", 0.2301, 0.5264, 0.9987], ["Si", 0.52, 0.2349, 0.9939], ["Ge", 0.7383, 0.0347, 0.0034], ["Si", 0.4759, 0.7752, 0.9934], ["Ge", 0.7622, 0.4818, 0.0024], ["Zr", 0.1982, 0.8491, 0.5857], ["Zr", 0.919, 0.4838, 0.8447], ["O", 0.8138, 0.2674, 0.4784], ["O", 0.3937, 0.8658, 0.8098], ["O", 0.7686, 0.1753, 0.7263], ["O", 0.3773, 0.225, 0.5565], ["O", 0.5988, 0.1972, 0.5419], ["O", 0.8505, 0.9248, 0.8623], ["O", 0.1294, 0.6186, 0.4498], ["O", 0.1573, 0.9925, 0.961], ["O", 0.7139, 0.4575, 0.5372], ["O", 0.8712, 0.371, 0.9877], ["O", 0.6638, 0.7126, 0.7807], ["O", 0.7928, 0.3645, 0.8039], ["O", 0.3778, 0.0937, 0.7832], ["O", 0.5422, 0.4506, 0.5949], ["O", 0.9217, 0.0995, 0.8039], ["O", 0.8105, 0.7665, 0.4816], ["Zr", 0.6344, 0.0889, 0.6922], ["O", 0.4611, 0.9967, 0.4825], ["Zr", 0.3358, 0.2177, 0.7349], ["O", 0.0433, 0.9075, 0.7649], ["Hf", 0.1747, 0.0596, 0.6618], ["O", 0.3556, 0.3397, 0.8414], ["Zr", 0.1938, 0.43, 0.6796], ["O", 0.254, 0.4983, 0.943], ["O", 0.0738, 0.924, 0.6271], ["O", 0.2847, 0.0277, 0.7159], ["O", 0.2496, 0.5554, 0.8616], ["O", 0.0469, 0.8019, 0.5516], ["Hf", 0.7168, 0.1228, 0.5842], ["O", 0.5675, 0.9286, 0.6561], ["Zr", 0.7521, 0.77, 0.8336], ["O", 0.5496, 0.6794, 0.607], ["O", 0.6129, 0.9189, 0.8451], ["Zr", 0.886, 0.8418, 0.5314], ["Zr", 0.0126, 0.9234, 0.8335], ["O", 0.7803, 0.9106, 0.7741], ["O", 0.9307, 0.7458, 0.8139], ["Zr", 0.249, 0.9192, 0.7736], ["O", 0.0449, 0.5319, 0.7946], ["O", 0.5832, 0.9764, 0.5704], ["O", 0.1257, 0.6497, 0.9799], ["Zr", 0.6952, 0.5658, 0.5882], ["O", 0.6323, 0.1448, 0.9829], ["O", 0.2385, 0.425, 0.6168], ["O", 0.0948, 0.3629, 0.8475], ["Zr", 0.4166, 0.8771, 0.6915], ["O", 0.3539, 0.5477, 0.6713], ["O", 0.2966, 0.4069, 0.7339], ["Zr", 0.6292, 0.6152, 0.9077], ["O", 0.8902, 0.3239, 0.8775], ["O", 0.1781, 0.0149, 0.8262], ["O", 0.7538, 0.7242, 0.5637], ["O", 0.6341, 0.1199, 0.4487], ["Zr", 0.7073, 0.7917, 0.729], ["O", 0.0139, 0.3834, 0.6602], ["Hf", 0.4362, 0.5721, 0.7282], ["O", 0.5177, 0.2099, 0.72], ["O", 0.7079, 0.1367, 0.8832], ["Zr", 0.0558, 0.2498, 0.8983], ["O", 0.8303, 0.2601, 0.5709], ["Zr", 0.4485, 0.8858, 0.8838], ["Zr", 0.0349, 0.6929, 0.7653], ["Zr", 0.0065, 0.9515, 0.9333], ["O", 0.0663, 0.8331, 0.8899], ["O", 0.7207, 0.5354, 0.9531], ["O", 0.0404, 0.2316, 0.961], ["Zr", 0.4456, 0.0565, 0.5413], ["O", 0.299, 0.9287, 0.6428], ["O", 0.521, 0.7015, 0.9533], ["Zr", 0.8957, 0.0323, 0.7455], ["O", 0.63, 0.1605, 0.6351], ["O", 0.5095, 0.7119, 0.8614], ["O", 0.6449, 0.174, 0.7989], ["O", 0.8749, 0.6905, 0.7235], ["Zr", 0.3804, 0.5535, 0.6064], ["O", 0.5464, 0.9454, 0.9297], ["Zr", 0.2195, 0.4266, 0.8065], ["O", 0.22, 0.2973, 0.4942], ["Zr", 0.1555, 0.6565, 0.9065], ["O", 0.5469, 0.9585, 0.7364], ["O", 0.225, 0.2353, 0.6836], ["O", 0.0166, 0.0413, 0.6931], ["O", 0.7149, 0.7773, 0.8989], ["O", 0.3518, 0.5697, 0.7847], ["O", 0.1216, 0.1079, 0.4544], ["Zr", 0.9778, 0.2649, 0.6132], ["O", 0.4485, 0.2938, 0.9548], ["Hf", 0.2901, 0.1587, 0.8393], ["O", 0.8184, 0.5282, 0.6301], ["O", 0.5597, 0.456, 0.7397], ["Zr", 0.8008, 0.2026, 0.8376], ["O", 0.1308, 0.1734, 0.6091], ["O", 0.0097, 0.0825, 0.8851], ["O", 0.7868, 0.8023, 0.6449], ["Zr", 0.8701, 0.3748, 0.5214], ["O", 0.4287, 0.0582, 0.8591], ["O", 0.7667, 0.5866, 0.8552], ["Zr", 0.3684, 0.3876, 0.9056], ["O", 0.7852, 0.9635, 0.6976], ["O", 0.532, 0.7212, 0.7065], ["O", 0.806, 0.4243, 0.7184], ["Zr", 0.3506, 0.691, 0.8314], ["Zr", 0.9047, 0.5285, 0.6862], ["O", 0.9585, 0.8081, 0.9687], ["O", 0.0835, 0.5658, 0.7073], ["Zr", 0.7087, 0.9698, 0.9043], ["Zr", 0.5154, 0.3602, 0.5404], ["O", 0.0121, 0.5727, 0.8896], ["O", 0.6291, 0.6136, 0.4538], ["O", 0.3594, 0.8594, 0.9819], ["O", 0.8685, 0.1225, 0.6309], ["O", 0.823, 0.0028, 0.9551], ["Zr", 0.687, 0.3305, 0.7529], ["O", 0.2175, 0.2494, 0.7851], ["O", 0.5068, 0.4818, 0.8955], ["O", 0.8137, 0.9553, 0.5798], ["O", 0.0348, 0.3557, 0.559], ["O", 0.9575, 0.486, 0.4816], ["Zr", 0.9007, 0.9488, 0.6442], ["Zr", 0.224, 0.3298, 0.5568], ["O", 0.3058, 0.7885, 0.7296], ["O", 0.1782, 0.7606, 0.8027], ["O", 0.2957, 0.777, 0.8888], ["O", 0.2841, 0.6967, 0.5932], ["O", 0.2369, 0.2232, 0.8972], ["O", 0.3507, 0.4605, 0.5488], ["Zr", 0.6471, 0.8338, 0.6064], ["Zr", 0.5419, 0.0245, 0.7998], ["O", 0.5043, 0.4209, 0.4803], ["O", 0.9488, 0.9691, 0.4875], ["O", 0.3008, 0.9602, 0.5537]]}, "definitions": "The barrier for holes is the channel's valence edge less the insulator's, and that for electrons is the insulator's conduction edge less the channel's. By our own rule, the glass's valence edge passes over one filled level for every 20 anions, which in oxides usually puts it 0.2 to 0.7 eV under the highest, and with nitrogen can put it further. Its conduction edge passes over up to as many empty levels that are spread over fewer than ten atoms.", "run_times": ["r²SCAN and HSE06 on the channel's crystal in our DFT code (8 atoms): 40 s on 16 vCPUs (AMD EPYC).", "melt, quench and vibrations of the glass with PET-MAD, 6 runs (99 atoms): 2,124 to 2,845 s each on 4 vCPUs (AMD EPYC).", "r²SCAN relaxation of the glass in our DFT code, 6 runs (99 atoms): 138 to 307 s each on 16 vCPUs (AMD EPYC).", "levels of the glass in our DFT code, once with HSE06 and twice with dielectric-dependent PBE0, 6 runs (99 atoms): 221 to 571 s each on 16 vCPUs (AMD EPYC, Intel Xeon).", "melt and quench of the insulator on the channel with PET-MAD, 10 runs (221 atoms): 584 to 1,356 s each on 16 vCPUs (AMD EPYC, Intel Xeon).", "r²SCAN relaxation of the stack in our DFT code, 10 runs (221 atoms): 217 to 751 s each on 16 vCPUs (AMD EPYC, Intel Xeon)."]}